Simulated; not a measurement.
{"formula": "MgCdTe2", "space_group": "P3m1", "property": "point defect", "of": {"defect": "Te vacancy", "site": ["Te", "1a", 0, 0, 0.6266]}, "method": {"name": "DD-RSH-CAM supercell at one k-point, with the atoms held where r²SCAN+rVV10 left them after a search in PBEsol, and corrected for its size", "program": "VASP 6.6.1, with our DFT code for the band gap and the permittivities, and pydefect 0.10.1 for the correction", "known_error": "Seven anion vacancies' levels were 0.2 eV from measured ones on average."}, "notes": ["Charges from +2 to −4 were calculated, in a supercell of 48 atoms whose images lie 11.8 Å apart. There, at one mean-value k-point, away from Γ, VASP relaxed 20 defect structures with PBEsol, and then, with r²SCAN+rVV10, the best at each charge that the defect held. A relaxation stops, often at its first step in the second functional, once it is predicted to gain under 4 meV more in the first or 8 meV in the second, and that gain is counted. One that runs out of steps may have up to 50 meV left. The size correction (after Kumagai and Oba) uses a static permittivity of 8.5 to 8.7 by axis. Of two sites it is on the one that is lowest at a charge of +2, by 0.51 eV in PBEsol. Its other charges were started only there, and on another site its levels may differ.", "VASP then ran DD-RSH-CAM on six of the defect's structures and on the perfect cell, with the atoms held. Those are the states that were stable in r²SCAN or might become so, and the hybrid hasn't tested any other charge. The valence-band top is the perfect cell's highest level, moved by r²SCAN's step from its k-point to the true top, and the gap of 2.8 eV is DD-RSH-CAM's by our DFT code. These values leave out spin–orbit coupling, which narrows the ground state's gap by 0.25 eV. DD-RSH-CAM's share of exact exchange falls from 100% at short range to 17% at long range, which is the inverse of the crystal's electronic permittivity, and is half way between at 0.4 Å.", "Only the nearest neighbours are listed, so longer bonds may be left out.", "The remaining notes are on the crystal's structure and ground state.", "The gap in r²SCAN+rVV10 is typically 20 to 30% too narrow, by our tests.", "With spin–orbit coupling a gap in r²SCAN+rVV10 is usually too narrow, so it needn't be nearer the real one than the gap without."], "caution": "Some of these results are doubtful; see the notes after them.", "values": {"host_band_gap_eV": 2.79, "stable_charges": [2, 0, -2], "further_charges_may_be_stable": true, "transition_levels": [{"charges": "+2/0", "above_valence_band_eV": 1.41, "below_conduction_band_eV": 1.38}, {"charges": "0/-2", "above_valence_band_eV": 2.46, "below_conduction_band_eV": 0.33}]}, "structure": {"cell": {"a": 4.584, "c": 7.483}, "sites": [["Mg", "1a", 0, 0, 0], ["Cd", "1b", "1/3", "2/3", 0.4951], ["Te", "1a", 0, 0, 0.6266], ["Te", "1b", "1/3", "2/3", 0.1175]], "relaxed_in": "r²SCAN+rVV10", "starting_structure": "a calculated one from the Alexandria database"}, "ground_state": {"method": "r²SCAN+rVV10", "program": "our DFT code", "energy_above_hull_meV_per_atom": 4, "magnetic_order": "none"}, "notes_on_the_results": {"notes": ["As the Fermi level rises through the gap, the defect's charge goes from +2 to 0, then −2. (+2/0) lies 1.41 eV above the valence-band top and 1.38 eV below the conduction-band bottom. It takes more than one electron at once (negative U), and there the charge +1 lies 0.51 eV higher. (0/−2) lies 2.46 eV above the valence-band top and 0.33 eV below the conduction-band bottom. It takes more than one electron at once, but there the charge −1 lies 0.08 eV higher, so near that a negative U isn't shown.", "Counting from the valence-band top, the study from r²SCAN+rVV10's energies, in HSE06's gap of 2.2 eV, has (+2/0) at 0.97 eV; (0/−2) at 2.01 eV. That puts (+2/0) 1.25 eV and (0/−2) 0.22 eV below HSE06's conduction-band bottom.", "At a charge of +2, one Mg atom nearby moves 1.4 Å away from the site, and then has 4 Te at 2.73 to 3.13 Å. At a charge of 0, one Mg atom nearby moves 1.5 Å away from the site, and then has 4 Te at 2.75 to 3.04 Å. At a charge of −2, one Cd atom nearby moves 1.4 Å towards the site, and then has 1 Mg at 2.90 Å, 2 Te at 3.02 to 3.12 Å and 1 Cd at 3.19 Å, while one other Cd atom moves 1.3 Å towards the site.", "Another form of this crystal is 1 meV per atom lower, so this one may be unstable to a distortion that this supercell can't hold."]}, "run_times": {"this_property": ["Our DFT code, r²SCAN DFPT permittivity and Born charges with their ground state (4 atoms, 144 k-points, further k-points of its own for the field's response): 47 s on 4 vCPUs (AMD EPYC).", "Our DFT code, RPA@r²SCAN dielectric matrix at one q-point with its ground state (4 atoms, 9 k-points, 1,222 empty bands, 150 eV screening cutoff): 15 s on 16 vCPUs (AMD EPYC).", "Our DFT code, DD-RSH-CAM single point (4 atoms, 75 k-points): 18 s on 16 vCPUs (AMD EPYC).", "Our DFT code, DD-RSH-CAM's screened stand-in single point with band energies (4 atoms, 75 k-points, bands at 1 k-point): 25 s on 16 vCPUs (AMD EPYC).", "Our DFT code, r²SCAN single point, 2 runs (4 atoms): 5 s (75 k-points) and 7 s (320 k-points) on 4 vCPUs (AMD EPYC).", "Our DFT code, r²SCAN single point with band energies, 3 runs (4 atoms): from 5 s (75 k-points, bands at 7 k-points) to 9 s (75 k-points, bands at 68 k-points) on 4 vCPUs (AMD EPYC), summing to 22 s.", "Our DFT code, HSE06 single point with band energies (4 atoms, 75 k-points, bands at 1 k-point): 17 s on 16 vCPUs (AMD EPYC).", "Our DFT code, r²SCAN DFPT Γ-point phonons, permittivity and Born charges with their ground state (4 atoms, 144 k-points, further k-points of its own for the field's response): 69 s on 4 vCPUs (AMD EPYC).", "pydefect, finite-size charge corrections, 31 runs: 2 to 5 s each on 4 vCPUs, summing to 84 s.", "Its runs, timed or not, include those on the perfect crystal, and the semilocal search for the defect's structures."]}}